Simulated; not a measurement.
{"formula": "NbCuZn", "space_group": "P2_1/m", "property": "optical response and colour of a metal", "method": {"name": "r²SCAN", "program": "dft", "known_error": "In our tests on 21 metals, its reflectance near 633 nm missed the measured one by 4 percentage points in the median, but by 19 to 28 in copper, TiN and AuAl₂, and in an earlier test by 38 in VN."}, "notes": ["The spectrum is that of independent particles, without local fields or spin–orbit coupling. The free electrons' damping isn't calculated, but taken as 0.1 eV. The transitions between bands are smeared by 0.1 eV, and their lifetimes, which would smooth peaks and dips, are left out.", "A reflectance is a flat surface's at normal incidence, and the colour is that of its mirror reflection in daylight. They and ε are means over polarisations. The film is free-standing and has that mean ε, and the sunlight is AM1.5G. The sphere is far smaller than the wavelength, and a value for a range is a mean over photon energy.", "r²SCAN puts the filled d bands of Cu too high, so any transitions from them begin too low, in a true metal by some tenths of an eV.", "The lowest plasmon is taken as the first energy at which ε₁ rises through zero with an ε₂ under 2, or under 5 if that zero is sharp. The strongest peak of energy loss can lie far higher. Over 8 eV ε₁ often grazes zero, so the plasmon can be many eV wide, and another zero could have counted. Its energy hasn't been tested against measurement."], "values": {"unscreened_plasma_energy_of_free_electrons_eV": 5.08, "least_unscreened_plasma_energy_over_polarisations_eV": 4.24, "polarisation_of_plasmon_and_onset": "in the direction in which the crystal conducts best", "lowest_plasmon_eV": 16.44, "interband_onset_eV": null, "reflectance_percent": {"450 nm": 54, "550 nm": 56, "633 nm": 59, "650 nm": 59}, "permittivity_at_633_nm": {"ε1": -5.5, "ε2": 20}, "interband_ε2": {"0.5 eV": 86, "0.75 eV": 63, "1 eV": 46, "1.25 eV": 35, "1.5 eV": 26, "2 eV": 20, "3 eV": 16, "5 eV": 8.8}, "plasmonic_quality_−ε1/ε2_at_633_nm": 0.27, "colour_CIELAB": {"L*": 80, "a*": 1, "b*": 2, "C*": 2}, "sunlight_absorbed_by_an_opaque_piece_percent": 35, "daylight_through_a_10_nm_film_percent": 23, "width_of_hyperbolic_range_eV": 0.0, "absorption_of_a_small_sphere_in_water_um2_per_um3": {"400 to 700 nm": 14, "700 to 1350 nm": 4.5}, "mean_interband_ε2_from_800_to_2500_nm": 48}, "structure": {"cell": {"a": 2.707, "b": 4.34, "c": 7.424, "beta": 95}, "sites": [["Nb", "2e", 0.1834, 0.25, 0.109], ["Cu", "2e", 0.7434, 0.25, 0.4459], ["Zn", "2e", 0.3123, 0.25, 0.7372]], "relaxed_in": "r²SCAN", "starting_structure": "a calculated one from the Alexandria database"}, "ground_state": {"method": "r²SCAN", "program": "dft", "energy_above_hull_meV_per_atom": 108, "magnetic_order": "none"}, "notes_on_the_results": {"notes": ["The free electrons' plasma energy is 5.08 eV (5.5 nearly perpendicular to the bc plane, 5.4 along b and 4.2 at 4° from c). The plasmon is given for light polarised in the direction in which the crystal conducts best. With the transitions between bands, the lowest plasmon lies at 16.44 eV, where that polarisation's ε₁ rises through zero and ε₂, with the free electrons' part, is 0.78.", "For light polarised in the direction in which the crystal conducts best, the ε₂ of the transitions between bands is already over 1 at 0.3 eV, the lowest energy that is looked at, so no onset is given. A clear window, in which it stays under 1 just above the plasmon, is looked for only where the plasmon lies under 5 eV.", "At 633 nm, by axis, ε is −14 + 25i perpendicular to the bc plane, −2.6 + 19i along b and −0.03 + 17i along c. Depending on the polarisation, the reflectance runs from 51 to 69%, a contrast of 17 points by the unrounded values.", "The absorption of a small sphere of it in water has no strong, clear peak between 0.5 and 5 eV, but rises to 61 μm² per μm³ by 5 eV. The sphere's plasmon needs ε₁ near −3.5 and a small ε₂.", "From 1.97 eV to 3.16 eV, ε₁ is negative for one polarisation and positive for another. But to count as hyperbolic it has to be larger in size than ε₂ in both, and no such range is 0.05 eV wide. Within that stretch it comes nearest at 2.76 eV, where ε is −6.9 + 18i nearly perpendicular to the bc plane and 2.2 + 16i at 9° from c."]}, "run_times": {"this_property": ["r²SCAN single point with independent-particle optics (6 atoms, 672 k-points, 168-point k-mesh for the optics, 84 bands, k·p interpolation between the k-points): 1.8 min on 4 vCPUs (Intel Xeon)."]}}